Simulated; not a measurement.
{"formula": "Sr2Pt7Ga12", "space_group": "P-6", "property": "electric field gradients and quadrupole couplings", "method": {"name": "r²SCAN", "program": "dft", "known_error": "In our tests on 74 crystals, 83 quadrupole couplings of various elements lay typically 10% from the measured ones, and within 25% four times in five, though small ones can be far off."}, "notes": ["Spin–orbit coupling is left out, which can move the gradients at and beside Pt. In our tests it moved some heavy elements' by next to nothing, and Bi's in Bi₂Se₃ by over half."], "caution": "Some of these results are doubtful; see the notes after them.", "structure": {"cell": {"a": 10.113, "c": 4.149}, "sites": [["Sr", "1a", 0, 0, 0], ["Sr", "1d", "1/3", "2/3", 0.5], ["Pt", "1e", "2/3", "1/3", 0], ["Pt", "3j", 0.0269, 0.4491, 0], ["Pt", "3k", 0.25, 0.2412, 0.5], ["Ga", "3j", 0.1431, 0.7478, 0], ["Ga", "3j", 0.374, 0.1975, 0], ["Ga", "3k", 0.0202, 0.2783, 0.5], ["Ga", "3k", 0.5394, 0.4168, 0.5]], "relaxed_in": "r²SCAN", "starting_structure": "a calculated one from the Alexandria database"}, "values": {"sites": null}, "ground_state": {"method": "r²SCAN", "program": "dft", "energy_above_hull_meV_per_atom": 20, "magnetic_order": "none"}, "notes_on_the_results": {"notes": ["The gradients are for atoms at rest. Vzz is the tensor's principal value of largest size, in 10²¹ V/m², and η its asymmetry. A site's number counts its element's sites in the structure's order. None is given as a value, since a gradient at Pt didn't settle.", "The gradient at Pt1 didn't settle, since its Vzz of about −0.58 changes by 0.41 on a coarser mesh of k-points.", "At Pt2, Vzz = −12.1 at right angles to c (towards a neighbouring Ga) and η = 0.92.", "At Pt3, Vzz = +24.4 at right angles to c and η = 0.70.", "By Löwdin's projections, Pt2's d orbitals hold 8.99 electrons, and dxy + dx²−y² − (dxz + dyz)/2 − dz² is +0.01, with z along the axis of Vzz; Pt3's d orbitals hold 8.99 electrons, and dxy + dx²−y² − (dxz + dyz)/2 − dz² is −0.11, with z along the axis of Vzz. These counts move charge from anions to cations, so they compare only between sites with like neighbours, and to about 0.03 electron. A positive imbalance makes Vzz more positive, but uneven p orbitals, which aren't counted, often outweigh it.", "Vzz at other sites: Sr1 −3.29, Sr2 −3.42, Ga1 −0.50, Ga2 +6.24, Ga3 −5.17, Ga4 −3.78 (with η = 0.84, so of unsure sign).", "At another element's site that isn't called unsure, a coarser mesh of k-points may change the gradient by up to a quarter, or by 0.04 × 10²¹ V/m² where it is small."]}, "run_times": {"this_property": ["r²SCAN single point with electric field gradients, 2 runs (21 atoms, 800 eV cutoff): 93 s (300 k-points) and 2.4 min (735 k-points) on 16 vCPUs.", "r²SCAN single point (21 atoms, 300 k-points): 42 s on 16 vCPUs (Intel Xeon).", "Together these used 74 vCPU-minutes."]}}